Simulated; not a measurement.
{"formula": "Ag4Al", "space_group": "P2_13", "property": "relaxed structure and formation energy", "method": {"name": "r²SCAN", "program": "dft", "known_error": "On alloys and other crystals with few anions or none in our tests, it missed measured formation enthalpies by 0.05 eV per atom and volumes by 1.5% on average. Its competing phases and elements may have used any of our builds. Put on one zero, their energies agreed within 0.13 meV per atom in nine of ten, but about one magnetic run in fifty ended in another state."}, "notes": ["A learned potential took the relaxation's first steps, and DFT finished it. No distortion of lower symmetry was looked for, except any that an order of spins or orbitals brings, so the crystal may be unstable against one.", "The hull is built from a list of measured and predicted phases of these elements, in the same method. Most of those were relaxed by a learned potential and then loosely by DFT, which in a few left the potential's cell as it was.", "In our tests the cohesive energies of 22 transition metals missed by 0.4 eV per atom on average, and a compound carries its elements' errors in proportion.", "The states at the Fermi level are averaged over about 0.1 eV.", "A label such as Ag1 counts that element's sites, in the structure's order.", "The formation energy is relative to fcc Ag and fcc Al."], "caution": "Some of these results are doubtful; see the notes after them.", "values": {"formation_energy_eV_per_atom": -0.063, "energy_above_hull_meV_per_atom": 0, "cohesive_energy_eV_per_atom": 3.08, "band_gap_eV": 0.0, "states_at_fermi_level_per_eV_per_atom": 0.25, "unenhanced_sommerfeld_coefficient_mJ_per_K2_per_mol_of_atoms": 0.59, "density_g_per_cm3": 9.02, "volume_Å3_per_atom": 16.87, "magnetic_order": "none", "dimensions_of_bonding": 3, "is_polar": false, "nearest_neighbours_Å": {"Ag–Al": 2.61}, "neighbours": {"Ag1": "3 Al at 2.61 Å and 9 Ag (3 at 2.88, 3 at 2.91 and 3 at 2.93 Å) [icosahedron]", "Ag2": "3 Al (1 at 2.76, 1 at 2.93 and 1 at 3.00 Å) and 9 Ag at 2.88 to 2.95 Å", "Al": "12 Ag at 2.61 to 3.00 Å [distorted icosahedron]"}, "lowest_mixture_of_other_formulas": [{"formula": "Ag3Al", "space_group": "R3", "share_of_atoms": 0.8, "formation_energy_eV_per_atom": -0.064, "structure_is_from": "the Materials Project"}, {"formula": "Ag", "share_of_atoms": 0.2}], "energy_above_that_mixture_meV_per_atom": -11}, "structure": {"cell": {"a": 6.962}, "sites": [["Ag", "4a", 0.0643, 0.0643, 0.0643], ["Ag", "12b", 0.0421, 0.8705, 0.7001], ["Al", "4a", 0.6892, 0.6892, 0.6892]], "relaxed_in": "r²SCAN", "before_relaxation": {"source": "a guess, made by putting other elements into another crystal's structure, and relaxing or resizing it with learned potentials", "space_group": "P2_13", "cell": {"a": 6.964}, "sites": [["Ag", "4a", 0.0647, 0.0647, 0.0647], ["Ag", "12b", 0.0411, 0.8693, 0.7007], ["Al", "4a", 0.6881, 0.6881, 0.6881]]}}, "notes_on_the_results": {"notes": ["Learned potentials relaxed some other structures of this formula and put them higher, and DFT didn't calculate them, so one may still be lower. The nearest is in space group R-3m, and is estimated to lie about 45 meV per atom higher.", "The relaxed crystal is itself among the listed phases, one built by analogy with a form of Au₄Al.", "No lower state came from starting with parallel spins.", "Its electrons could fill whole bands, but these overlap the next by at least 1.23 eV."]}, "run_times": {"relaxation_and_ground_state": ["The learned potential PET-MAD, first guess at the structure, which DFT may not use (20 atoms): 12 s on 4 vCPUs (AMD EPYC).", "r²SCAN single point, 5 runs (20 atoms): from 23 s (32 k-points, spin-polarised) to 64 s (250 k-points) on 4 vCPUs (Intel Xeon), summing to 3.5 min.", "r²SCAN relaxation (20 atoms, 108 k-points, 4 steps): 17 s on 16 vCPUs (Intel Xeon).", "r²SCAN single point with band energies (20 atoms, 128 k-points, bands at 58 k-points): 22 s on 16 vCPUs (AMD EPYC).", "Together these used 25 vCPU-minutes."]}}